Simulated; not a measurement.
{"formula": "FeNiPtCu", "space_group": "I-4m2", "property": "electric field gradients and quadrupole couplings", "method": {"name": "r²SCAN", "program": "our DFT code", "known_error": "These runs use our DFT code's usual PAW data, as the ground state did."}, "notes": ["The gradients are for atoms at rest. Vzz is the tensor's principal value of largest size. A coupling is the size of eQVzz/h, for the isotope's tabulated quadrupole moment Q (Stone, IAEA, INDC(NDS)-0833, 2021).", "Spin–orbit coupling is left out, which can move the gradients at and beside Pt. In our tests it moved some heavy elements' by next to nothing, and Bi's in Bi₂Se₃ by over half.", "We haven't compared a gradient at Pt with measurement, so the known error doesn't cover it.", "The gradients are those of the magnetic state, whose order, uneven filling of the orbitals or slight distortion can give a site a gradient or an asymmetry that the structure's symmetry forbids. Where it makes a site's atoms differ, the largest is given. An NQR line leaves out the hyperfine field of that order, which would split it.", "The remaining notes are on the crystal's structure and ground state.", "r²SCAN puts the magnetic metals Cr, Fe and Co too low in energy beside many of their compounds, so one that has been made can seem unstable, most of all where that element is among its competing phases.", "r²SCAN can give a metal moments that are too large, or that the real one lacks, and can choose the wrong order."], "caution": "Some of these results are doubtful; see the notes after them.", "structure": {"cell": {"a": 3.755, "c": 7.062}, "sites": [["Fe", "2a", 0, 0, 0], ["Ni", "2c", 0, 0.5, 0.25], ["Pt", "2d", 0, 0.5, 0.75], ["Cu", "2b", 0, 0, 0.5]], "relaxed_in": "r²SCAN", "starting_structure": "a calculated one from the Alexandria database"}, "values": {"sites": {"Fe": {"Vzz_1e21_V_per_m2": -1.3, "asymmetry": 0.0}, "Ni": {"Vzz_1e21_V_per_m2": 0.11, "asymmetry": 0.0, "isotope": "61Ni", "quadrupole_coupling_size_MHz": 0.424, "highest_NQR_line_MHz": 0.212}, "Pt": {"Vzz_1e21_V_per_m2": 2.96, "asymmetry": 0.0, "Vzz_axis": "along c"}, "Cu": {"Vzz_1e21_V_per_m2": -1.44, "asymmetry": 0.0, "isotope": "63Cu", "quadrupole_coupling_size_MHz": 7.69, "highest_NQR_line_MHz": 3.84}}}, "ground_state": {"method": "r²SCAN", "program": "our DFT code", "energy_above_hull_meV_per_atom": 9, "magnetic_order": "ferromagnetic"}, "notes_on_the_results": {"notes": ["By Löwdin's projections in our DFT code, Pt's d orbitals hold 9.13 electrons, and dxy + dx²−y² − (dxz + dyz)/2 − dz² is −0.02, with z along the axis of Vzz. These counts move charge from anions to cations, so they compare only between sites with like neighbours, and to about 0.03 electron. A positive imbalance makes Vzz more positive, but uneven p orbitals, which aren't counted, often outweigh it.", "The gradient at Pt is what is left of large parts that cancel.", "The gradient at Ni is less sure than the known error says. In our repeats of gradients over 0.3 × 10²¹ V/m² that passed our other checks, our DFT code's and VASP's sizes differed by over a quarter at 17 of 48 sites of Ni, against 4% of the sites of most other elements.", "At Fe, Ni and Cu, a coarser mesh of k-points may change the gradient by up to a quarter, or by 0.04 × 10²¹ V/m² where it is small.", "The remaining notes are on the crystal's structure and ground state.", "The crystal's relaxation began in space group F-43m with 4 atoms in the primitive cell, and didn't keep that symmetry."]}, "run_times": {"this_property": ["Our DFT code, r²SCAN single point with electric field gradients (8 atoms, 3,872 k-points, spin-polarised): 2.7 min on 16 vCPUs (Intel Xeon).", "Our DFT code, r²SCAN single point with electric field gradients on a coarser k-mesh as a check (8 atoms, 1,960 k-points, spin-polarised): 3.7 min on 4 vCPUs (Intel Xeon).", "Our DFT code, r²SCAN single point (8 atoms, 968 k-points, spin-polarised): 3.6 min on 4 vCPUs (AMD EPYC).", "Together these used 73 vCPU-minutes."]}}